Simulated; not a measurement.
{"formula": "Mg5Au3", "space_group": "P6_3/mcm", "property": "Bader charges", "method": {"name": "r²SCAN, with Bader's analysis of the density", "program": "our DFT code", "known_error": "In our tests on over 100 crystals, our DFT code's and VASP's mean charges of an element differed by 0.01 e in the median, and by about 0.3 e at most, in perchlorates, where our DFT code's match a calculation with all the electrons."}, "notes": ["A Bader charge is not an oxidation state: in a salt it's usually smaller, and in an alloy it also counts how the atoms share the space.", "Our own script averages the atoms' charges, and gives any maximum of the density on a bond between two like atoms of a non-metal or metalloid to those atoms.", "Electrons between the atoms, as in an electride, count as an atom's unless the density has a maximum there.", "The values leave out spin–orbit coupling."], "values": {"mean_charges_e": {"Mg": 1.55, "Au": -2.58}, "mean_basin_volumes_Å3": {"Mg": 6.8, "Au": 39.8}}, "structure": {"cell": {"a": 7.958, "c": 5.599}, "sites": [["Mg", "4d", "1/3", "2/3", 0], ["Mg", "6g", 0.2581, 0, 0.25], ["Au", "6g", 0.6137, 0, 0.25]], "relaxed_in": "r²SCAN", "starting_structure": "a calculated one from the Alexandria database"}, "ground_state": {"method": "r²SCAN", "program": "our DFT code", "energy_above_hull_meV_per_atom": 0, "magnetic_order": "none"}, "run_times": {"this_property": ["Our DFT code, r²SCAN single point with Bader charges (16 atoms, 441 k-points): 71 s on 4 vCPUs (Intel Xeon)."]}}